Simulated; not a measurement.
{"formula": "Ca2B6O11", "space_group": "P2_1/c", "property": "point defect", "of": {"defect": "Si on B's site", "site": ["B", "4e", 0.0092, 0.2495, 0.9881]}, "method": {"name": "HSE06 supercell at one k-point, with the atoms held where r²SCAN left them after a search in PBEsol, and corrected for its size", "program": "VASP 6.6.1, with our DFT code for the band gap and the permittivities, and pydefect 0.10.1 for the correction"}, "notes": ["Only the nearest neighbours are listed, so longer bonds may be left out.", "The remaining notes are on the crystal's structure and ground state.", "The gap in r²SCAN is typically 20 to 30% too narrow, by our tests."], "caution": "Some of these results are doubtful; see the notes after them.", "values": {"host_band_gap_eV": 7.52, "stable_charges": [1, -1], "transition_levels": [{"charges": "+1/-1", "above_valence_band_eV": 5.18, "below_conduction_band_eV": 2.34}]}, "structure": {"cell": {"a": 8.568, "b": 10.724, "c": 8.631, "beta": 111.31}, "sites": [["Ca", "4e", 0.0251, 0.0085, 0.2814], ["Ca", "4e", 0.4157, 0.1615, 0.6406], ["B", "4e", 0.0092, 0.2495, 0.9881], ["B", "4e", 0.196, 0.237, 0.3073], ["B", "4e", 0.24, 0.6157, 0.6212], ["B", "4e", 0.2852, 0.6554, 0.1006], ["B", "4e", 0.287, 0.0635, 0.9599], ["B", "4e", 0.4163, 0.08, 0.267], ["O", "4e", 0.0709, 0.1988, 0.1543], ["O", "4e", 0.0803, 0.6527, 0.6261], ["O", "4e", 0.1142, 0.6351, 0.0287], ["O", "4e", 0.1437, 0.195, 0.4448], ["O", "4e", 0.2199, 0.5506, 0.463], ["O", "4e", 0.2239, 0.1241, 0.8075], ["O", "4e", 0.326, 0.5352, 0.7647], ["O", "4e", 0.3458, 0.7264, 0.6376], ["O", "4e", 0.362, 0.1803, 0.3462], ["O", "4e", 0.3983, 0.5582, 0.1378], ["O", "4e", 0.3997, 0.1189, 0.0959]], "relaxed_in": "r²SCAN", "starting_structure": "a calculated one from the Materials Project"}, "ground_state": {"method": "r²SCAN", "program": "our DFT code", "energy_above_hull_meV_per_atom": 0, "magnetic_order": "none"}, "notes_on_the_results": {"notes": ["Charges from +1 to −1 were calculated, in a supercell of 76 atoms whose images lie 8.6 Å apart. There, at one mean-value k-point, away from Γ, VASP relaxed 14 defect structures with PBEsol, and then, with r²SCAN, the best at each charge that the defect held. A relaxation stops, often at its first step in the second functional, once it is predicted to gain under 4 meV more in the first or 8 meV in the second, and that gain is counted. One that runs out of steps may have up to 50 meV left. The size correction (after Kumagai and Oba) uses a static permittivity of 6.6 to 7.3 by axis. Of three sites it is on the one that is lowest at a charge of +1, by 0.34 and 2.08 eV in PBEsol. Its other charges were started only there, and on another site its levels may differ. Of the six sites that B has, only three were calculated.", "VASP then ran HSE06 on three of the defect's structures and on the perfect cell, with the atoms held. Those are the states that were stable in r²SCAN or might become so, and the hybrid hasn't tested any other charge. The valence-band top is the perfect cell's highest level, moved by r²SCAN's step from its k-point to the true top, and the gap of 7.5 eV is HSE06's by our DFT code.", "As the Fermi level rises through the gap, the defect's charge goes from +1 to −1. (+1/−1) lies 5.18 eV above the valence-band top and 2.34 eV below the conduction-band bottom. It takes more than one electron at once (negative U), and there the charge 0 lies 0.70 eV higher.", "Counting from the valence-band top, the study from r²SCAN's energies, in the same gap, has (+1/−1) at 5.17 eV.", "At a charge of +1, it has 4 O at 1.59 to 1.66 Å, where B had 4 O at 1.44 to 1.60 Å. At a charge of −1, it has 3 O at 1.61 to 1.66 Å, where B had 4 O at 1.44 to 1.60 Å (of which 1 O is now 3.00 Å away), and lies 1.0 Å off the site.", "HSE06 often makes so wide a gap too narrow, by a few tenths of an eV or, in the widest, by over 2 eV, so levels may lie further from one edge or both than is given, and one just inside the true gap may be missed."], "on_the_method": {"known_error": "Twenty donors' levels were 0.13 eV from measured ones on average, but the eight deeper than 0.1 eV were 0.3 off and the worst 1.2."}}, "run_times": {"this_property": ["Our DFT code, r²SCAN single point (76 atoms, 16 k-points): 23 s on 16 vCPUs (Intel Xeon).", "Our DFT code, HSE06 single point (76 atoms, 8 k-points): 2.4 min on 32 vCPUs (Intel Xeon).", "Our DFT code, r²SCAN single point with band energies (76 atoms, 36 k-points, bands at 4 k-points): 23 s on 16 vCPUs (Intel Xeon).", "Our DFT code, r²SCAN DFPT Γ-point phonons, permittivity and Born charges with their ground state (76 atoms, 16 k-points, further k-points of its own for the field's response): 12 min on 16 vCPUs (Intel Xeon).", "pydefect, finite-size charge corrections, 15 runs: 1 to 3 s each on 4 vCPUs, summing to 31 s.", "Its runs, timed or not, include those on the perfect crystal, and the semilocal search for the defect's structures."]}}